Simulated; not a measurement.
{"formula": "Tl4V2O7", "space_group": "P-3m1", "property": "surface energy and band edges", "of": {"face": "(1 0 -1 1)", "termination": "2 O, with Tl at 0.16 Å beneath it as cut"}, "method": {"name": "r²SCAN on a slab, with HSE06 for the band edges that are marked so", "program": "dft", "known_error": "In our tests on ten faces, ionisation energies were on average 0.4 eV off in HSE06 and 0.8 in r²SCAN, and up to 1.1 and 1.7 too low (MgO), and seven faces' affinities 0.3 and 0.4 eV off on average, and up to 0.9 and 1.2; the surface energy is untested."}, "notes": ["The cut breaks 18.1 Tl–O (2.47 to 3.12 Å) bonds per nm², for the two new faces together.", "The slab is bare and stoichiometric. A learned potential (PET-OMat) chose its cut and starting positions, from which r²SCAN relaxed it, with its middle held. A reconstruction may have been missed.", "The remaining notes are on the crystal's structure and ground state.", "In our tests on thirteen oxides of pentavalent V, the gap in r²SCAN was from 13% narrower than the measured one to 30% wider, and more often wider.", "With spin–orbit coupling a gap in r²SCAN is usually too narrow, so it needn't be nearer the real one than the gap without."], "structure": {"cell": {"a": 5.955, "c": 7.734}, "sites": [["Tl", "2d", "1/3", "2/3", 0.0873], ["Tl", "2d", "1/3", "2/3", 0.5778], ["V", "2c", 0, 0, 0.2327], ["O", "1a", 0, 0, 0], ["O", "6i", 0.1556, 0.8444, 0.3014]], "relaxed_in": "r²SCAN", "starting_structure": "a measured one from the Crystallography Open Database", "slab": {"atoms": 65, "thickness_A": 21.5, "surface_cell": {"a": 5.96, "b": 9.76, "gamma": 72.2}}}, "values": {"surface_energy_J_per_m2": 0.27, "ionisation_energy_eV": 5.82, "electron_affinity_eV": 3.16, "ionisation_energy_hse06_eV": 5.99, "electron_affinity_hse06_eV": 2.74, "gap_at_face_eV": 2.66, "tensile_surface_stress_averaged_over_directions_N_per_m": 0.4, "outer_atoms_move_out_from_slab_middle_A": {"O": -0.14}}, "ground_state": {"method": "r²SCAN", "program": "dft", "energy_above_hull_meV_per_atom": 0, "magnetic_order": "none"}, "notes_on_the_results": {"notes": ["The values leave out spin–orbit coupling, which takes the crystal's gap from 2.66 to 2.48 eV, and can move both band edges."]}, "run_times": {"this_property": ["The learned potential PET-OMat, first guess at the structure, which DFT may not use (13 atoms): 12 s on 4 vCPUs (AMD EPYC).", "The learned potential PET-OMat, screening and relaxations of candidate slabs, 3 runs (at most 128 atoms): from 1.7 min (1 face) to 10 min (12 faces) on 16 vCPUs (AMD EPYC), summing to 15 min.", "r²SCAN relaxation in a fixed cell, 6 runs (9 k-points, cell with vacuum): from 9 s (26 atoms, 5 steps) to 43 s (65 atoms, 7 steps) on 16 vCPUs, summing to 2.5 min.", "r²SCAN single point, 7 runs: from 7 s (13 atoms, 4×4×4 k-mesh) to 26 s (26 atoms, 12 k-points, cell with vacuum) on 4 vCPUs (AMD EPYC), summing to 2.0 min.", "r²SCAN single point, 5 runs (cell with vacuum): from 14 s (39 atoms, 9 k-points) to 31 s (65 atoms, 16 k-points) on 16 vCPUs (AMD EPYC), summing to 1.7 min.", "r²SCAN single point with band energies, 3 runs (cell with vacuum): from 27 s (39 atoms, 12 k-points, bands at 22 k-points) to 61 s (65 atoms, 16 k-points, bands at 18 k-points) on 16 vCPUs (AMD EPYC), summing to 2.2 min.", "r²SCAN single point with band energies (13 atoms, 36 k-points, bands at 1 k-point): 5 s on 4 vCPUs (AMD EPYC).", "HSE06 single point with band energies (13 atoms, 36 k-points, bands at 1 k-point): 13 s on 16 vCPUs (AMD EPYC).", "HSE06 single point, 3 runs (cell with vacuum): from 30 s (26 atoms, 6 k-points) to 69 s (39 atoms, 9 k-points) on 16 vCPUs (AMD EPYC), summing to 2.2 min.", "Together these used 6.6 vCPU-hours.", "These runs were for 3 cuts of its faces together."]}}